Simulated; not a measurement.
{"formula": "Ca4Se3S", "space_group": "P2/c", "property": "band gap under pressure", "method": {"name": "r²SCAN+rVV10, from cells of slightly less and more volume with the shape and atoms relaxed, at 0 K", "program": "dft", "known_error": "In our tests of r²SCAN on nine mostly stiff crystals without moments, the gap's dE/d ln V was on average 1.0 eV from the measured one and its dE/dP 7 meV per GPa, though a soft crystal's error per GPa can be many times that."}, "notes": ["The remaining notes are on the crystal's structure and ground state.", "The gap in r²SCAN+rVV10 is typically 20 to 30% too narrow, by our tests."], "values": {"gap_slope_with_pressure_meV_per_GPa": -42.8, "gap_slope_with_log_volume_eV": 2.4, "least_direct_gap_slope_with_log_volume_eV": 2.4, "hydrostatic_bulk_modulus_GPa": 56.0}, "structure": {"cell": {"a": 7.165, "b": 8.275, "c": 7.164, "beta": 109.47}, "sites": [["Ca", "4g", 0.2518, 0.129, 0.0043], ["Ca", "4g", 0.2572, 0.3789, 0.4986], ["Se", "2e", 0, 0.1258, 0.25], ["Se", "2e", 0, 0.6243, 0.25], ["Se", "2f", 0.5, 0.8742, 0.25], ["S", "2f", 0.5, 0.3762, 0.25]], "relaxed_in": "r²SCAN+rVV10", "starting_structure": "a calculated one from the Alexandria database"}, "ground_state": {"method": "r²SCAN+rVV10", "program": "dft", "energy_above_hull_meV_per_atom": 6, "band_gap_eV": 2.48, "magnetic_order": "none"}, "notes_on_the_results": {"notes": ["With 2% less and more volume (steps of 0.02 in ln V), and the shape and atoms relaxed, the pressure changes by +1.17 and −1.07 GPa, which is a bulk modulus of 56.0 GPa. Each 1% of volume changes a by 0.33%, b by 0.34% and c by 0.33%, and the angles too.", "The r²SCAN+rVV10 gap changes by −49 meV when squeezed and by +46 meV when stretched, so dE/d ln V is 2.40 eV and dE/dP is −42.8 meV per GPa.", "The gap stays direct, so the least direct gap has nearly the same slope."]}, "run_times": {"this_property": ["r²SCAN+rVV10 relaxation in a fixed cell, 7 runs (16 atoms, 120 k-points): from 12 s (1 step) to 60 s (3 steps) on 16 vCPUs, summing to 3.1 min.", "r²SCAN+rVV10 single point with band energies, 3 runs (16 atoms, bands at 36 k-points): from 10 s (36 k-points) to 27 s (24 k-points) on 16 vCPUs, summing to 52 s.", "Together these used 64 vCPU-minutes."]}}